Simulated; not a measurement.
{"formula": "TlGdP2S6", "space_group": "P2_1", "property": "electric field gradients and quadrupole couplings", "method": {"name": "r²SCAN+rVV10", "program": "dft", "known_error": "In our tests on 74 crystals, none a known magnet or with a U, 83 quadrupole couplings lay typically 10% from the measured ones, but small ones can be far off, and in four salts with nearly degenerate d orbitals Fe's Mössbauer splittings were mostly 1.6 to 3 times too large."}, "notes": ["The gradients are for atoms at rest. Vzz is the tensor's principal value of largest size. A coupling is the size of eQVzz/h, for the isotope's tabulated quadrupole moment Q (Stone, IAEA, INDC(NDS)-0833, 2021). A site's number counts its element's sites in the structure's order.", "Spin–orbit coupling is left out, which can move the gradients at and beside Tl and Gd. In our tests it moved some heavy elements' by next to nothing, and Bi's in Bi₂Se₃ by over half.", "The gradient at Gd is less sure than the known error says: in our tests on three metals, Gd's was 0.4 to 1.6 times the measured one.", "We haven't compared a gradient at Tl with measurement, so the known error doesn't cover it.", "The gradients are those of the magnetic state, whose order, uneven filling of the orbitals or slight distortion can give a site a gradient or an asymmetry that the structure's symmetry forbids. Where it makes a site's atoms differ, the largest is given. An NQR line leaves out the hyperfine field of that order, which would split it.", "The remaining notes are on the crystal's structure and ground state.", "The gap in r²SCAN+rVV10 is typically 20 to 30% too narrow, by our tests.", "With spin–orbit coupling a gap in r²SCAN+rVV10 is usually too narrow, so it needn't be nearer the real one than the gap without.", "r²SCAN+rVV10 can choose the wrong magnetic order, or give one to a crystal that really has none."], "caution": "Some of these results are doubtful; see the notes after them.", "values": {"sites": {"Tl": {"Vzz_1e21_V_per_m2": 4.44, "asymmetry": 0.87}, "Gd": {"Vzz_1e21_V_per_m2": -7.2, "asymmetry": 0.91, "isotope": "155Gd", "quadrupole_coupling_size_MHz": 221, "highest_NQR_line_MHz": 125}, "P1": {"Vzz_1e21_V_per_m2": -2.41, "asymmetry": 0.65}, "P2": {"Vzz_1e21_V_per_m2": -1.84, "asymmetry": 0.97}, "S1": {"Vzz_1e21_V_per_m2": 16.6, "asymmetry": 0.19, "Vzz_axis": "towards a neighbouring P", "isotope": "33S", "quadrupole_coupling_size_MHz": 27.9, "highest_NQR_line_MHz": 14.0}, "S2": {"Vzz_1e21_V_per_m2": 17.4, "asymmetry": 0.26, "Vzz_axis": "towards a neighbouring P", "isotope": "33S", "quadrupole_coupling_size_MHz": 29.3, "highest_NQR_line_MHz": 14.8}, "S3": {"Vzz_1e21_V_per_m2": 16.8, "asymmetry": 0.3, "Vzz_axis": "towards a neighbouring P", "isotope": "33S", "quadrupole_coupling_size_MHz": 28.3, "highest_NQR_line_MHz": 14.4}, "S4": {"Vzz_1e21_V_per_m2": 17.2, "asymmetry": 0.22, "Vzz_axis": "towards a neighbouring P", "isotope": "33S", "quadrupole_coupling_size_MHz": 28.9, "highest_NQR_line_MHz": 14.6}, "S5": {"Vzz_1e21_V_per_m2": 17.1, "asymmetry": 0.15, "Vzz_axis": "towards a neighbouring P", "isotope": "33S", "quadrupole_coupling_size_MHz": 28.7, "highest_NQR_line_MHz": 14.4}, "S6": {"Vzz_1e21_V_per_m2": 16.5, "asymmetry": 0.03, "Vzz_axis": "towards a neighbouring P", "isotope": "33S", "quadrupole_coupling_size_MHz": 27.7, "highest_NQR_line_MHz": 13.8}}}, "structure": {"cell": {"a": 6.477, "b": 7.298, "c": 9.877, "beta": 91.76}, "sites": [["Tl", "2a", 0.1869, 0, -0.0042], ["Gd", "2a", 0.2878, 0.775, 0.4979], ["P", "2a", 0.1778, 0.2828, 0.3269], ["P", "2a", 0.3068, 0.5103, 0.2052], ["S", "2a", 0.0997, 0.7114, 0.2327], ["S", "2a", 0.0918, 0.6944, 0.7535], ["S", "2a", 0.1332, 0.401, 0.5122], ["S", "2a", 0.3409, 0.4237, 0.0178], ["S", "2a", 0.4082, 0.0899, 0.3316], ["S", "2a", 0.4366, 0.0803, 0.6768]], "relaxed_in": "r²SCAN+rVV10", "starting_structure": "a guess, made by putting other elements into another crystal's structure, and relaxing or resizing it with learned potentials"}, "ground_state": {"method": "r²SCAN+rVV10", "program": "dft", "energy_above_hull_meV_per_atom": 0, "magnetic_order": "ferromagnetic", "kind_of_order_is_decided_in_this_method": false}, "notes_on_the_results": {"notes": ["By Löwdin's projections, S2's p orbital along the axis of Vzz holds 1.17 electrons, and the two across it 1.67 each on average; S4's p orbital along the axis of Vzz holds 1.17 electrons, and the two across it 1.68 each on average; S5's p orbital along the axis of Vzz holds 1.20 electrons, and the two across it 1.69 each on average. These counts move charge from anions to cations, so they compare only between sites with like neighbours, and to about 0.03 electron. In our tests such counts followed large changes of a gradient, but not always those of about 10%.", "Where the asymmetry is near 1, Vzz's sign and axis say little.", "The remaining notes are on the crystal's structure and ground state.", "The magnetic order is undecided, since the lowest states are too close to rank with confidence."]}, "run_times": {"this_property": ["r²SCAN+rVV10 single point with electric field gradients (20 atoms, 100 k-points, spin-polarised): 69 s on 16 vCPUs (AMD EPYC).", "r²SCAN+rVV10 single point (20 atoms, 100 k-points, spin-polarised): 2.5 min on 16 vCPUs (Intel Xeon).", "Together these used 59 vCPU-minutes."]}}